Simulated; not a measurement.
{"formula": "YHfZn17", "space_group": "R3m", "property": "relaxed structure and formation energy", "method": {"name": "r²SCAN", "program": "dft", "known_error": "On alloys and other crystals with few anions or none in our tests, it missed measured formation enthalpies by 0.05 eV per atom and volumes by 1.5% on average. Its competing phases and elements may have used any of our builds. Put on one zero, their energies agreed within 0.13 meV per atom in nine of ten, but about one magnetic run in fifty ended in another state."}, "notes": ["A learned potential took the relaxation's first steps, and DFT finished it. No distortion of lower symmetry was looked for, except any that an order of spins or orbitals brings, so the crystal may be unstable against one.", "The values with spin–orbit coupling rest on a further run, with no atom moved. All the others leave it out.", "The hull is built from a list of measured and predicted phases of these elements, in the same method. Most of those were relaxed by a learned potential and then loosely by DFT, which in a few left the potential's cell as it was.", "In our tests the cohesive energies of 22 transition metals missed by 0.4 eV per atom on average, and a compound carries its elements' errors in proportion.", "The states at the Fermi level are averaged over about 0.1 eV.", "A label such as Zn1 counts that element's sites, in the structure's order.", "The formation energy is relative to hcp Y (ferromagnetic in r²SCAN, unlike the real metal; the moments lower that metal by about 40 meV per Y atom), hcp Hf and hcp Zn.", "Our list of phases has no other structure of this formula, so none was compared."], "values": {"formation_energy_eV_per_atom": -0.203, "energy_above_hull_meV_per_atom": 12, "cohesive_energy_eV_per_atom": 2.07, "band_gap_eV": 0.0, "states_at_fermi_level_per_eV_per_atom": 0.18, "unenhanced_sommerfeld_coefficient_mJ_per_K2_per_mol_of_atoms": 0.43, "density_g_per_cm3": 8.04, "volume_Å3_per_atom": 14.99, "magnetic_order": "none", "formation_energy_with_spin_orbit_eV_per_atom": -0.202, "band_gap_with_spin_orbit_eV": 0.0, "states_at_fermi_level_with_spin_orbit_per_eV_per_atom": 0.18, "dimensions_of_bonding": 3, "is_polar": true, "nearest_neighbours_Å": {"Zn–Zn": 2.48, "Hf–Zn": 2.93, "Y–Zn": 3.08}, "neighbours": {"Y": "19 Zn at 3.08 to 3.33 Å", "Hf": "19 Zn at 2.93 to 3.46 Å", "Zn1": "13 Zn at 2.57 to 2.95 Å and 1 Hf at 2.93 Å", "Zn2": "13 Zn at 2.57 to 2.90 Å and 1 Y at 3.08 Å", "Zn3": "9 Zn at 2.48 to 2.73 Å, 1 Y at 3.16 Å and 2 Hf at 3.18 and 3.46 Å", "Zn4": "10 Zn at 2.53 to 2.70 Å, 1 Y at 3.28 Å and 1 Hf at 3.36 Å [icosahedron]", "Zn5": "9 Zn at 2.48 to 2.89 Å, 1 Hf at 3.09 Å and 2 Y at 3.31 and 3.33 Å [distorted icosahedron]", "Zn6": "10 Zn at 2.53 to 2.95 Å, 1 Hf at 3.06 Å and 1 Y at 3.10 Å"}, "lowest_mixture_of_other_formulas": [{"formula": "Hf5Zn39", "space_group": "C2/m", "share_of_atoms": 0.463, "formation_energy_eV_per_atom": -0.155, "structure_is_by_analogy": true}, {"formula": "Y2Zn17", "space_group": "R-3m", "share_of_atoms": 0.36, "formation_energy_eV_per_atom": -0.283, "structure_is_from": "the Materials Project"}, {"formula": "YZn11", "space_group": "I4_1/amd", "share_of_atoms": 0.177, "formation_energy_eV_per_atom": -0.232, "structure_is_by_analogy": true}], "energy_above_that_mixture_meV_per_atom": 12}, "structure": {"cell": {"a": 8.763, "c": 12.851}, "sites": [["Y", "3a", 0, 0, -0.0005], ["Hf", "3a", 0, 0, 0.3322], ["Zn", "3a", 0, 0, 0.5599], ["Zn", "3a", 0, 0, 0.7601], ["Zn", "9b", 0.1662, 0.8338, 0.1482], ["Zn", "9b", 0.17, 0.83, 0.4992], ["Zn", "9b", 0.1765, 0.8235, 0.8452], ["Zn", "18c", 0.0355, 0.3658, 0.331]], "relaxed_in": "r²SCAN", "before_relaxation": {"source": "a calculated one from the Alexandria database", "space_group": "R3m", "cell": {"a": 8.884, "c": 13.059}, "sites": [["Y", "3a", 0, 0, 0], ["Hf", "3a", 0, 0, 0.3334], ["Zn", "3a", 0, 0, 0.5593], ["Zn", "3a", 0, 0, 0.7595], ["Zn", "9b", 0.1682, 0.8318, 0.1471], ["Zn", "9b", 0.1724, 0.8276, 0.5009], ["Zn", "9b", 0.18, 0.82, 0.8464], ["Zn", "18c", 0.0346, 0.3643, 0.3316]]}}, "notes_on_the_results": {"notes": ["No lower state came from starting with parallel spins."]}, "run_times": {"relaxation_and_ground_state": ["The learned potential PET-MAD, first guess at the structure, which DFT may not use (19 atoms): 22 s on 4 vCPUs (AMD EPYC).", "r²SCAN single point, 2 runs (19 atoms): 22 s (50 k-points, spin-polarised) and 24 s (112 k-points, light settings) on 4 vCPUs (AMD EPYC).", "r²SCAN single point, 3 runs (19 atoms): from 12 s (112 k-points, spin-polarised, light settings) to 19 s (400 k-points) on 16 vCPUs (AMD EPYC), summing to 46 s.", "r²SCAN relaxation (19 atoms, 175 k-points, 4 steps): 18 s on 16 vCPUs (AMD EPYC).", "r²SCAN single point with band energies (19 atoms, 175 k-points, bands at 98 k-points): 24 s on 16 vCPUs (AMD EPYC).", "r²SCAN single point with density of states (19 atoms, 80 k-points, 640-point k-mesh for the density of states): 17 s on 16 vCPUs (AMD EPYC).", "r²SCAN+SOC single point with density of states (19 atoms, 80 k-points, 640-point k-mesh for the density of states): 63 s on 16 vCPUs (AMD EPYC).", "Together these used 49 vCPU-minutes."]}}